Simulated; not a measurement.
{"title": "Infrared bands before and after a step. Co-reactant's ligand exchange, on hydroxylated monoclinic ZrO₂(-111), with 4.5 bridging OH per nm²: first HfCl₄ binds at O–H and loses Cl as HCl; and in this step H₂O replaces the grafted group's Cl with OH, releasing HCl", "sort": "co-reactant's ligand exchange", "process": "Steps of this sort occur in a co-reactant's half-cycle of atomic layer deposition. These molecules and this surface are one of many combinations that were calculated for comparison, and need not be a working process.", "equation": "O–HfCl₃* + H₂O → O–HfCl₂(OH)* + HCl", "notation": "A star marks what is bound to the surface. The atoms before a grafted atom count the surface's hydrogens that its ligands have taken, and it may be bonded to more.", "surface": "hydroxylated monoclinic ZrO₂(-111), with 4.5 bridging OH per nm², carrying the product of O–H* + HfCl₄ → O–HfCl₃* + HCl. Its Hf atom is bonded to two O and one OH of the face's own", "molecules": ["HfCl₄, hafnium tetrachloride", "H₂O, water", "HCl, hydrogen chloride"], "series": [{"series": "on several surfaces: first HfCl₄ binds at X–H and loses Cl as HCl; and in this step H₂O replaces the grafted group's Cl with OH, releasing HCl", "what_changes": "the surface", "here": "hydroxylated monoclinic ZrO₂(-111), with 4.5 bridging OH per nm²"}, {"series": "on hydroxylated monoclinic ZrO₂(-111), with 4.5 bridging OH per nm²: first MCl₄ binds at O–H and loses Cl as HCl; and in this step H₂O replaces the grafted group's Cl with OH, releasing HCl", "what_changes": "the central atom M", "here": "Hf"}, {"series": "on hydroxylated monoclinic ZrO₂(-111), with 4.5 bridging OH per nm²: first HfL₄ binds at O–H and loses L as HL; and in this step H₂O replaces the grafted group's L with OH, releasing HL", "what_changes": "the ligand L", "here": "Cl"}], "method": {"structures": "The slab was cut from the bulk crystal, with 3 trilayers, of which the lowest is held. Water was split on it, at places that were sought with the learned potential PET-MAD and ranked in r²SCAN+rVV10. Its back has the same ending, which is held too. The cell has r²SCAN+rVV10's own lattice constants. Every OH bridges two Zr, whereas half of those on the like face of HfO₂ are terminal, so the two differ in their sites as well as their cation. A learned potential (or in a few steps a rule) proposed the step's product, and r²SCAN+rVV10 in our DFT code relaxed it and the surface before the step. Lower forms may exist. The periodic cell is 11.97 by 12.18 Å at 114°, with about 10 Å of vacuum along z. For this record each method relaxed all but the 45 held atoms again, in that same cell, by our quasi-Newton optimiser on VASP's forces, to 0.015 eV/Å unless a doubt says otherwise.", "dft": "Plane-wave PAW DFT in VASP 6.6.1, with a cutoff of 520 eV, the Γ point alone, Gaussian smearing of 0.01 eV, a dipole correction, and no spin unless a note says so. A value is r²SCAN+rVV10's unless it names another method.", "vibrations": "Each method's force constants are from central differences of its forces, at ±0.03 Å, or ±0.015 Å for an H on C, N, O, F or another H. Only the atoms whose positions are listed move: the added and the reacting groups, some other groups whose bond to H the step stretches, shortens or turns, and some of the atoms that hold them. The others are held in place, and atoms that a translation of the slab relates share their constants.", "bands": "A band gathers nearby modes with one assignment, and gives their summed intensity and their mean wavenumber, weighted by the intensities of r²SCAN+rVV10's modes. Another method's modes, and those with every moving H replaced by D, are matched by overlap, and left out where that is poor. Modes under 300 cm⁻¹ aren't given, nor the slab's own, nor most that are dark because like groups move out of phase. A band's coupling is the kinetic energy that the held neighbours would have as free masses, as a share of its own. It's stated from 4%, where the band is less sure, and the band is left out from 8%, or from 30% for a ligand's own motion. Some that are given still lie among the slab's own phonons, and would mix with them.", "assignments": "Our code makes the assignments, by each bond's share of the potential energy and the bends' kinetic energies. Shares are rough for bends, and for bonds in a ring or a bridge, so a name with a share under half is unsure too. “On” lists a group's bonded neighbours, and a dash says nothing of a bond's order. Symmetric and antisymmetric compare a bridge's bonds to like atoms, and otherwise the like bonds of the atom that is named first. A skeletal bend changes the directions of the named atom's bonds to heavy atoms. Its share is scaled down above 1100 cm⁻¹, where such motion is mostly recoil. A group is called hydrogen-bonded if its H points towards a C, N, O or F within 2.2 Å, and weakly so within 2.6 Å. Those limits are 2.3 and 2.9 Å for a heavier chalcogen or halogen, and 1.8 and 2.05 Å for a hydride. A force constant is the Cartesian one between the bond's two atoms, along the bond, and not a valence one.", "intensities": "An intensity is the usual double-harmonic one, per mole of cells, for only the named directions of the field. The normal one is from the slope of the whole cell's dipole, so it includes the slab's screening, and is that for a field in the vacuum. That slope is found from the forces in fields of ±0.1 V/Å in PBEsol, and otherwise from the displacements. The in-plane one sums both directions, from PBEsol's Born charges by perturbation theory, with no dipole correction. These are rough on so few k-points, and what their sum misses zero by is taken off the slab's own heavy atoms. ", "anharmonicity": "“With anharmonicity” is an estimate for stretches of H, which takes each bond as a Morse oscillator whose exponent is from DFT's forces at ±0.06 Å, with one exponent for all of a carbon's H. It's rough for hydrogen-bonded groups."}, "known_errors": ["Against 27 measured bands of groups on oxides and nitrides, mostly as powders or films, r²SCAN+rVV10's wavenumbers (with anharmonicity for stretches of H, and otherwise harmonic) are a median 1.5% off, or 27 cm⁻¹, with 11 too high. 25 are within 6%, and the worst is 9% off. Of 24 differences of 20 cm⁻¹ or more between like bands, 19 have the right sign, and their median error is 60%. 2 more measured bands couldn't be matched with a calculated one. 1 hadn't finished, and couldn't turn the verdict. That missed our marks, which were a median of 2.5%, nine in ten within 6%, four signs in five, and differences to 50%.", "Intensities weren't checked on surfaces. In 21 measured bands of 8 small gases, r²SCAN+rVV10's are a median 18% off, and lie between 0.7 and 1.6 times the measured ones, which are themselves unsure by 10 to 20%.", "On 10 structures, letting one more shell of atoms move moved the bands above 1200 cm⁻¹ by a median of under 0.1% (at most 0.9%), and moved or split the lower ones by a median 0.7% (at most 7.4%). The former's intensities of over 10 km/mol changed by a median of under 1% (at most 87%).", "On 10 structures, a cutoff of 800 eV with finer grids (or on a metal a finer k-mesh and semicore shells) moved the bands above 1200 cm⁻¹ by a median 0.4% (at most 0.9%), and moved or split the lower ones by a median 0.2% (at most 2.1%). The former's intensities of over 10 km/mol changed by a median 3% (at most 25%).", "Wavenumbers are unscaled, and are for this one structure at rest, with its periodic images moving in phase. Overtones, Fermi resonances, line widths, temperature, other conformers and sites, and coupling to groups that are held are all left out."], "before_the_step": {"moving_atoms": "HfZr₄H₂O₄Cl₃", "modes_given": "10 of 42", "bands": [{"assignment": "O–H stretch of OH on Hf and two Zr", "at": "O115", "modes": 1, "harmonic_per_cm": {"r²SCAN+rVV10": 3721, "rev-vdW-DF2": 3596, "PBEsol": 3617}, "with_anharmonicity_per_cm": 3534, "harmonic_with_D_per_cm": 2707, "bond_Å": {"r²SCAN+rVV10": 0.967, "rev-vdW-DF2": 0.978, "PBEsol": 0.978}, "force_constant_eV_per_Å2": 47.0}, {"assignment": "O–H stretch of hydrogen-bonded OH on two Zr", "at": "O118", "modes": 1, "harmonic_per_cm": {"r²SCAN+rVV10": 3635, "rev-vdW-DF2": 3488, "PBEsol": 3439}, "with_anharmonicity_per_cm": 3422, "harmonic_with_D_per_cm": 2646, "bond_Å": {"r²SCAN+rVV10": 0.969, "rev-vdW-DF2": 0.981, "PBEsol": 0.985}, "force_constant_eV_per_Å2": 45.0, "hydrogen_bond": "2.19 Å from H to Cl"}, {"assignment": "bend of OH on Hf and two Zr", "at": "O115", "modes": 1, "harmonic_per_cm": {"r²SCAN+rVV10": 884, "rev-vdW-DF2": 857, "PBEsol": 838}, "harmonic_with_D_per_cm": 652}, {"assignment": "bend of OH on two Zr", "at": "O118", "modes": 1, "harmonic_per_cm": {"r²SCAN+rVV10": 797, "rev-vdW-DF2": 792, "PBEsol": 808}, "harmonic_with_D_per_cm": 598, "normal_intensity_km_per_mol": {"r²SCAN+rVV10": 0.2, "rev-vdW-DF2": 0.2, "PBEsol": 0.3}}, {"assignment": "Hf–O stretch of O on Hf and Zr", "at": "O119", "modes": 1, "harmonic_per_cm": {"r²SCAN+rVV10": 737, "rev-vdW-DF2": 720, "PBEsol": 722}, "harmonic_with_D_per_cm": 740, "bond_Å": {"r²SCAN+rVV10": 1.894, "rev-vdW-DF2": 1.903, "PBEsol": 1.896}, "force_constant_eV_per_Å2": 22.6}, {"assignment": "bend of OH on two Zr", "at": "O118", "modes": 1, "harmonic_per_cm": {"r²SCAN+rVV10": 713, "rev-vdW-DF2": 709, "PBEsol": 744}, "harmonic_with_D_per_cm": 523}, {"assignment": "bend of OH on Hf and two Zr", "at": "O115", "modes": 1, "harmonic_per_cm": {"r²SCAN+rVV10": 651, "rev-vdW-DF2": 638, "PBEsol": 619}, "harmonic_with_D_per_cm": 495}, {"assignment": "Zr–O stretch of O on Hf and Zr", "at": "O119", "share_percent": 58, "mixed_with": "antisymmetric Zr–O stretch of O on Hf and three Zr (37%)", "coupling_percent": 7, "modes": 1, "harmonic_per_cm": {"r²SCAN+rVV10": 591, "rev-vdW-DF2": 577, "PBEsol": 577}, "harmonic_with_D_per_cm": 591, "bond_Å": {"r²SCAN+rVV10": 2.011, "rev-vdW-DF2": 2.018, "PBEsol": 2.004}, "force_constant_eV_per_Å2": 10.9}, {"assignment": "Hf–O stretch of O on Hf and three Zr", "at": "O110", "share_percent": 41, "mixed_with": "Zr–O stretch of O on Hf and three Zr (21%); Zr–O stretch of O on Hf and Zr (19%)", "coupling_percent": 6, "modes": 1, "harmonic_per_cm": {"r²SCAN+rVV10": 530, "rev-vdW-DF2": 514, "PBEsol": 521}, "harmonic_with_D_per_cm": 533, "bond_Å": {"r²SCAN+rVV10": 2.097, "rev-vdW-DF2": 2.111, "PBEsol": 2.092}, "force_constant_eV_per_Å2": 6.2}, {"assignment": "Hf–Cl stretch of Cl on Hf", "at": "Cl128", "share_percent": 60, "coupling_percent": 13, "modes": 1, "harmonic_per_cm": {"r²SCAN+rVV10": 343, "rev-vdW-DF2": 335, "PBEsol": 336}, "harmonic_with_D_per_cm": 341, "bond_Å": {"r²SCAN+rVV10": 2.385, "rev-vdW-DF2": 2.39, "PBEsol": 2.38}, "force_constant_eV_per_Å2": 10.6}], "strongest_left_out_for_their_coupling": ["symmetric Zr–O stretch of OH on Hf and two Zr", "Zr–O stretch of OH on Hf and two Zr", "antisymmetric Zr–O stretch of O on Hf and three Zr", "skeletal bend at Zr on Cl and six O", "symmetric Zr–O stretch of OH on two Zr"]}, "after_the_step": {"moving_atoms": "HfZr₅H₃O₅Cl₂", "modes_given": "15 of 48", "bands": [{"assignment": "O–H stretch of weakly hydrogen-bonded OH on Zr", "at": "O118", "modes": 1, "harmonic_per_cm": {"r²SCAN+rVV10": 3756, "rev-vdW-DF2": 3627, "PBEsol": 3626}, "with_anharmonicity_per_cm": 3566, "harmonic_with_D_per_cm": 2734, "bond_Å": {"r²SCAN+rVV10": 0.964, "rev-vdW-DF2": 0.975, "PBEsol": 0.976}, "force_constant_eV_per_Å2": 48.3, "hydrogen_bond": "2.29 Å from H to O"}, {"assignment": "O–H stretch of OH on Hf and Zr", "at": "O130", "modes": 1, "harmonic_per_cm": {"r²SCAN+rVV10": 3738, "rev-vdW-DF2": 3610, "PBEsol": 3604}, "with_anharmonicity_per_cm": 3550, "harmonic_with_D_per_cm": 2719, "normal_intensity_km_per_mol": {"r²SCAN+rVV10": 1.9, "rev-vdW-DF2": 1.7, "PBEsol": 1.7}, "bond_Å": {"r²SCAN+rVV10": 0.966, "rev-vdW-DF2": 0.977, "PBEsol": 0.979}, "force_constant_eV_per_Å2": 47.4}, {"assignment": "O–H stretch of OH on Hf and two Zr", "at": "O115", "modes": 1, "harmonic_per_cm": {"r²SCAN+rVV10": 3731, "rev-vdW-DF2": 3604, "PBEsol": 3632}, "with_anharmonicity_per_cm": 3545, "harmonic_with_D_per_cm": 2714, "bond_Å": {"r²SCAN+rVV10": 0.967, "rev-vdW-DF2": 0.978, "PBEsol": 0.977}, "force_constant_eV_per_Å2": 47.3}, {"assignment": "bend of OH on Hf and two Zr", "at": "O115", "share_percent": 74, "modes": 1, "harmonic_per_cm": {"r²SCAN+rVV10": 874, "rev-vdW-DF2": 852, "PBEsol": 833}, "harmonic_with_D_per_cm": 650}, {"assignment": "bend of OH on Hf and Zr", "at": "O130", "share_percent": 55, "mixed_with": "bend of OH on Hf and two Zr (23%)", "modes": 1, "harmonic_per_cm": {"r²SCAN+rVV10": 871, "rev-vdW-DF2": 846, "PBEsol": 844}, "harmonic_with_D_per_cm": 643}, {"assignment": "bend of OH on Hf and Zr", "at": "O130", "share_percent": 38, "mixed_with": "Hf–O stretch of O on Hf and Zr (22%); bend of OH on Zr (19%)", "modes": 1, "harmonic_per_cm": {"r²SCAN+rVV10": 741, "rev-vdW-DF2": 720, "PBEsol": 722}}, {"assignment": "Hf–O stretch of O on Hf and Zr", "at": "O119", "share_percent": 60, "modes": 1, "harmonic_per_cm": {"r²SCAN+rVV10": 712, "rev-vdW-DF2": 692, "PBEsol": 697}, "bond_Å": {"r²SCAN+rVV10": 1.917, "rev-vdW-DF2": 1.927, "PBEsol": 1.919}, "force_constant_eV_per_Å2": 19.9}, {"assignment": "bend of OH on Hf and Zr", "at": "O130", "share_percent": 52, "mixed_with": "bend of OH on Zr (32%)", "modes": 1, "harmonic_per_cm": {"r²SCAN+rVV10": 648, "rev-vdW-DF2": 633, "PBEsol": 629}, "harmonic_with_D_per_cm": 497, "normal_intensity_km_per_mol": {"r²SCAN+rVV10": 0.1, "rev-vdW-DF2": 0.2, "PBEsol": 0.1}}, {"assignment": "bend of OH on Hf and two Zr", "at": "O115", "share_percent": 79, "modes": 1, "harmonic_per_cm": {"r²SCAN+rVV10": 620, "rev-vdW-DF2": 615, "PBEsol": 600}}, {"assignment": "Zr–O stretch of O on Hf and Zr", "at": "O119", "share_percent": 54, "mixed_with": "antisymmetric Zr–O stretch of O on Hf and three Zr (36%)", "coupling_percent": 5, "modes": 1, "harmonic_per_cm": {"r²SCAN+rVV10": 605, "rev-vdW-DF2": 591, "PBEsol": 590}, "harmonic_with_D_per_cm": 605, "bond_Å": {"r²SCAN+rVV10": 1.994, "rev-vdW-DF2": 2.0, "PBEsol": 1.987}, "force_constant_eV_per_Å2": 12.1}, {"assignment": "torsion of OH on Zr", "at": "O118", "share_percent": 60, "mixed_with": "bend of OH on Hf and Zr (21%)", "modes": 1, "harmonic_per_cm": {"r²SCAN+rVV10": 577, "rev-vdW-DF2": 561, "PBEsol": 569}, "normal_intensity_km_per_mol": {"r²SCAN+rVV10": 0.5, "rev-vdW-DF2": 0.9, "PBEsol": 0.2}}, {"assignment": "Zr–O stretch of OH on Zr", "at": "O118", "share_percent": 68, "coupling_percent": 6, "modes": 1, "harmonic_per_cm": {"r²SCAN+rVV10": 522, "rev-vdW-DF2": 510, "PBEsol": 518}, "harmonic_with_D_per_cm": 511, "bond_Å": {"r²SCAN+rVV10": 2.087, "rev-vdW-DF2": 2.088, "PBEsol": 2.075}, "force_constant_eV_per_Å2": 9.3}, {"assignment": "Hf–O stretch of O on Hf and three Zr", "at": "O110", "share_percent": 28, "mixed_with": "Zr–O stretch of O on Hf and three Zr (24%); Hf–O stretch of OH on Hf and two Zr (20%)", "coupling_percent": 5, "modes": 1, "harmonic_per_cm": {"r²SCAN+rVV10": 501, "rev-vdW-DF2": 484, "PBEsol": 487}, "harmonic_with_D_per_cm": 501, "bond_Å": {"r²SCAN+rVV10": 2.144, "rev-vdW-DF2": 2.163, "PBEsol": 2.142}, "force_constant_eV_per_Å2": 4.0}, {"assignment": "Zr–O stretch of OH on Hf and Zr", "at": "O130", "share_percent": 68, "coupling_percent": 6, "modes": 1, "harmonic_per_cm": {"r²SCAN+rVV10": 406, "rev-vdW-DF2": 392, "PBEsol": 402}, "harmonic_with_D_per_cm": 374, "bond_Å": {"r²SCAN+rVV10": 2.182, "rev-vdW-DF2": 2.194, "PBEsol": 2.173}, "force_constant_eV_per_Å2": 5.6}, {"assignment": "Hf–Cl stretch of Cl on Hf", "at": "Cl128", "share_percent": 61, "coupling_percent": 11, "modes": 1, "harmonic_per_cm": {"r²SCAN+rVV10": 347, "rev-vdW-DF2": 339, "PBEsol": 341}, "harmonic_with_D_per_cm": 345, "bond_Å": {"r²SCAN+rVV10": 2.384, "rev-vdW-DF2": 2.389, "PBEsol": 2.378}, "force_constant_eV_per_Å2": 10.8}], "strongest_left_out_for_their_coupling": ["antisymmetric Zr–O stretch of O on Hf and three Zr", "Zr–O stretch of OH on Hf and two Zr", "Hf–O stretch of OH on Hf and Zr", "symmetric Zr–O stretch of OH on Hf and two Zr", "Hf–O stretch of O on Hf and three Zr"]}, "difference_spectrum": {"about": "r²SCAN+rVV10's harmonic spectrum of the moving groups alone, after the step less before, for a field along the normal, with Gaussian lines 20 cm⁻¹ wide at half height. These are its largest peaks above 950 cm⁻¹ that come from the bands given, each as the km/mol of one line of the same height. A band that only shifts makes a loss beside a gain, though one of the two can be too low or too weak to be listed. Gases aren't included. Nor are any groups that were held, whose intensities can change by as much or more, as an adsorbate screens or turns them.", "peaks": [{"per_cm": 3756, "mostly": "O–H stretch of weakly hydrogen-bonded OH on Zr"}, {"per_cm": 3717, "mostly": "O–H stretch of OH on Hf and two Zr"}, {"per_cm": 3635, "mostly": "O–H stretch of hydrogen-bonded OH on two Zr"}], "held_groups": "By PBEsol's forces in fields of ±0.1 V/Å, and with each bond as a local mode, the held bonds' stretches' summed normal intensity goes from 38 to 34 km/mol for 3 O–H."}, "run_times": ["r²SCAN+rVV10 relaxation in VASP, after a rough warm-up in PBEsol, 2 runs (129 to 130 atoms): 1,503 to 1,876 s each on 32 vCPUs (AMD EPYC, Intel Xeon).", "r²SCAN+rVV10 force constants and dipole derivatives by finite differences in VASP, after a rough warm-up in PBEsol, 13 runs (129 to 130 atoms): 2,060 to 11,972 s each on 32 vCPUs (AMD EPYC, Intel Xeon).", "rev-vdW-DF2 relaxation in VASP, after a rough warm-up in PBEsol, 2 runs (129 to 130 atoms): 2,407 to 2,742 s each on 16 vCPUs (AMD EPYC).", "rev-vdW-DF2 force constants and dipole derivatives by finite differences in VASP, after a rough warm-up in PBEsol, 11 runs (129 to 130 atoms): 2,721 to 17,508 s each on 16 vCPUs (AMD EPYC).", "PBEsol relaxation in VASP, after a rough warm-up in PBEsol, 2 runs (129 to 130 atoms): 1,161 to 1,437 s each on 16 vCPUs (AMD EPYC).", "PBEsol force constants and dipole derivatives by finite differences in VASP, after a rough warm-up in PBEsol, 11 runs (129 to 130 atoms): 1,336 to 11,770 s each on 16 vCPUs (AMD EPYC, Intel Xeon).", "PBEsol Born charges by perturbation theory in VASP, after a rough warm-up in PBEsol, 2 runs (129 to 130 atoms): 21,563 to 26,857 s each on 16 vCPUs (AMD EPYC, Intel Xeon).", "PBEsol forces in two fields along the normal in VASP, after a rough warm-up in PBEsol, 2 runs (129 to 130 atoms): 605 to 829 s each on 16 vCPUs (AMD EPYC)."]}